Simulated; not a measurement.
{"formula": "Al2TiO5", "space_group": "Cmc2_1", "property": "lattice thermal conductivity", "of": {"temperature_K": 300}, "method": {"name": "the phonons' Boltzmann equation with three-phonon, four-phonon and isotope scattering, and wave-like tunnelling between branches, on forces from r²SCAN", "program": "The DFT code, phono3py 4.13 and FourPhonon 1.3, with our own scripts for the force constants", "known_error": "In our test of r²SCAN near 300 K on 7 crystals with such strongly damped phonons, it was typically a factor of 1.4 from the measured value, and mostly too low."}, "notes": ["The crystal is taken as perfectly ordered, and any mixing of its elements on one kind of site, as in a solid solution, would usually lower the conductivity, and greatly if their masses differ widely.", "The conductivity is a mean over directions, for the perfect lattice as it is at 0 K, whether or not that survives to this temperature.", "The force constants were fitted to the forces in 86 randomly displaced supercells, with Born charges found by perturbation theory with r²SCAN.", "The strongest bonds set the cubic forces' share, which says little of a loosely held atom.", "The carriers' medians are weighted by the heat that each mode carries, and that of the free path needn't be the product of the other two. These medians follow whichever modes still carry the heat, so more scattering can raise them.", "Branches are counted from the lowest at each wavevector.", "The phonons' mesh has 550 wavevectors, and a listed mode's share of the heat is that of all its equivalent wavevectors together. The modes nearest Γ also stand for the longer waves that the mesh misses, so their shares, and those of the lowest frequencies, depend on the mesh.", "Tunnelling between branches is in the conductivity, and is left out of the shares of the heat and of the medians.", "The grains' walls are taken to scatter every phonon. The values by axis within one grain have the bulk crystal's tunnelling.", "An element's sites are numbered in the order in which the structure lists them.", "Wavevectors q are in the reciprocal axes of the conventional cell.", "The remaining notes are on the crystal's structure and ground state.", "In a wide-gap oxide of Ti, V, Nb, Ta, Mo or W, the gap in r²SCAN is typically 0 to 15% below the measured edge of absorption, by our tests."], "caution": "Some of these results are doubtful; see the notes after them.", "structure": {"cell": {"a": 3.624, "b": 9.445, "c": 9.525}, "sites": [["Al", "4a", 0, 0.1422, 0], ["Al", "4a", 0, 0.1901, 0.3234], ["Ti", "4a", 0, 0.1263, 0.6311], ["O", "4a", 0, 0.0438, 0.449], ["O", "4a", 0, 0.0595, 0.1808], ["O", "4a", 0, 0.2465, 0.8238], ["O", "4a", 0, 0.307, 0.4955], ["O", "4a", 0, 0.3181, 0.1502]], "relaxed_in": "r²SCAN", "starting_structure": "a calculated one from the Alexandria database"}, "values": {"conductivity_W_per_m_K": 6.6, "conductivity_by_axis_W_per_m_K": {"a": 5.1, "b": 7.1, "c": 7.6}, "isotopically_pure_conductivity_W_per_m_K": 6.6, "conductivity_in_100_nm_grains_W_per_m_K": 3.9, "conductivity_by_axis_within_one_100_nm_grain_W_per_m_K": {"a": 3.8, "b": 3.7, "c": 4.2}, "frequency_below_which_heat_is_carried_in_100_nm_grains_cm-1": {"50%": 124, "90%": 423}, "percent_of_heat_by_the_lowest_three_branches_in_100_nm_grains": 57, "lattice_thermal_diffusivity_mm2_per_s": 2.4, "isochoric_heat_capacity_MJ_per_m3_K": 2.76, "heat_carriers": {"median_free_path_nm": 81, "median_speed_km_per_s": 4.6, "median_lifetime_ps": 18, "percent_of_heat_capacity_that_carries_half_the_heat": 0.18}, "frequency_below_which_heat_is_carried_cm-1": {"50%": 70, "90%": 312}, "percent_of_heat_by_frequency_cm-1": {"0 to 50": 27, "50 to 100": 39, "100 to 150": 11, "150 to 200": 7, "200 to 250": 3, "250 to 300": 3, "300 to 350": 3, "350 to 400": 2, "400 to 450": 2, "over 450": 4}, "percent_of_heat_by_branch": {"1": 41, "2": 29, "3": 6, "4": 5, "5": 2, "6": 1, "7 to 48": 17}, "modes_that_carry_the_most_heat": [{"branch": 1, "at": "q = (0, 1/5, 0)", "equivalent_wavevectors": 2, "frequency_cm-1": 32, "speed_km_per_s": 4.5, "lifetime_ps": 230, "percent_of_heat": 12.4}, {"branch": 2, "at": "q = (0, 0, 1/5)", "equivalent_wavevectors": 2, "frequency_cm-1": 42, "speed_km_per_s": 5.9, "lifetime_ps": 89, "percent_of_heat": 8.6}, {"branch": 1, "at": "q = (0, 1/5, 1/5)", "equivalent_wavevectors": 4, "frequency_cm-1": 53, "speed_km_per_s": 5.4, "lifetime_ps": 57, "percent_of_heat": 8.2}, {"branch": 1, "at": "q = (1/11, 0, 0)", "equivalent_wavevectors": 2, "frequency_cm-1": 37, "speed_km_per_s": 4.6, "lifetime_ps": 63, "percent_of_heat": 4.6}, {"branch": 2, "at": "q = (1/11, 1/5, 1/5)", "equivalent_wavevectors": 8, "frequency_cm-1": 73, "speed_km_per_s": 5.5, "lifetime_ps": 13, "percent_of_heat": 3.7}, {"branch": 2, "at": "q = (0, 1/5, 1/5)", "equivalent_wavevectors": 4, "frequency_cm-1": 59, "speed_km_per_s": 5.8, "lifetime_ps": 22, "percent_of_heat": 3.6}, {"branch": 1, "at": "q = (0, 2/5, 1/5)", "equivalent_wavevectors": 4, "frequency_cm-1": 75, "speed_km_per_s": 4.7, "lifetime_ps": 34, "percent_of_heat": 3.0}, {"branch": 2, "at": "q = (1/11, 0, 0)", "equivalent_wavevectors": 2, "frequency_cm-1": 50, "speed_km_per_s": 5.7, "lifetime_ps": 25, "percent_of_heat": 2.8}], "heat_capacity_weighted_anharmonic_linewidth_percent_of_frequency": 5.2, "cubic_forces_at_classical_thermal_displacements_percent_of_harmonic": 12, "four_phonon_percent_of_heat_carrying_phonons_scattering": 15, "tunnelling_percent_of_conductivity": 14}, "measured": ["Measured on Al2TiO5 (Cmcm): thermal conductivity 2 W/(m K).", "Measured on Al2TiO5 (tialite, Cmcm): thermal conductivity 2 W/(m K) (ceramic, sintered at 1500 C, density only 2.9-3.0 g/cm3).", "Measured on Al2TiO5 (orthorhombic, Cmcm): thermal conductivity 2 W/(m K) (ceramic, 293 K)."], "ground_state": {"method": "r²SCAN", "program": "dft", "energy_above_hull_meV_per_atom": 34, "magnetic_order": "none"}, "notes_on_the_results": {"notes": ["The conductivity would be 34% higher without four-phonon scattering, and unchanged in the relaxation-time approximation. The rise without four-phonon scattering is more than those collisions' share suggests, partly since it rests on modes with little other scattering, which are sampled coarsely.", "Our own correction for the longest sound waves, which phono3py's mesh samples poorly, gives 16% of the conductivity.", "Tunnelling isn't calculated again for the mean values without four-phonon scattering, with one isotope of each element and in grains, but is held at 0.93 W/(m K).", "By the fitted force constants, the lowest optical mode at Γ is 127 cm⁻¹, with 68% of its kinetic energy on O (39% on O5 and 16% on O2) and 26% on Ti; and the lowest mode of the waves that double the cell, at q = (0, 0, 1/2), is 82 cm⁻¹, moving the atoms mostly along b, with 47% of its kinetic energy on O (14% on O5 and 10% on O2), 28% on Ti and 25% on Al (13% on Al2 and 12% on Al1).", "At 300 K its phonons are strongly damped. Heat then also shifts their frequencies, which is left out, and can change the value by a third or more.", "A separate calculation of its harmonic spectrum, by frozen waves, found no imaginary mode at its own wavevectors.", "The remaining notes are on the crystal's structure and ground state.", "Another structure of this formula, one from the Materials Project in space group Cmcm, lies 12 meV per atom below the crystal."]}, "run_times": {"this_property": ["Drawing of randomly displaced supercells: 2 s on 4 vCPUs (AMD EPYC).", "r²SCAN single point, 80 runs: from 6 s (80 atoms, 4 k-points) to 17 s (80 atoms, 8 k-points) on 16 vCPUs (AMD EPYC), summing to 14 min.", "r²SCAN single point, 10 runs: from 17 s (48 atoms, 2×2×2 k-mesh) to 22 s (64 atoms, 6 k-points) on 4 vCPUs (AMD EPYC), summing to 3.3 min.", "r²SCAN DFPT permittivity and Born charges with their ground state (16 atoms, 80 k-points, further k-points of its own for the field's response): 11 s on 16 vCPUs (AMD EPYC).", "phono3py and FourPhonon, phonon Boltzmann transport with three-phonon scattering and randomly sampled four-phonon processes, after a fit of force constants to given forces (16 atoms, 550 three-phonon q-points): 3.7 min on 16 vCPUs (Intel Xeon).", "Together these used 5.1 vCPU-hours."]}}